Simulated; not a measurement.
{"formula": "Dy(SeO3)Cl", "space_group": "Pnma", "property": "vacancy", "of": {"defect": "O vacancy", "site": ["O", "4c", 0.2504, 0.25, 0.8198], "charge": 0}, "method": {"name": "r²SCAN supercell, relaxed in a fixed cell", "program": "our DFT code", "known_error": "In 25 pure metals the vacancy's energy was 0.3 eV from the measured one on average and up to 1.1 eV off, and O's in twelve oxides 0.8 eV and up to 1.9; no alloy or metallic compound was checked, and of magnetic compounds only two oxides, whose O vacancies were 0.3 and 0.9 eV too high."}, "notes": ["It is in a supercell of 72 atoms that repeats every 10.1 Å.", "The 4f electrons of Dy are held in the core, so a vacancy's electrons or holes can't change their number here. If they do in the real crystal, the vacancy takes less energy.", "In the compound the chemical potential of O is at most its element's, and wherever it is lower, the vacancy costs less by as much.", "Only the neutral defect was calculated, though in a crystal with a gap a charged one may cost less.", "An element's sites are numbered in the order in which the structure lists them.", "The remaining notes are on the crystal's structure and ground state.", "Dy is calculated as trivalent, with its 4f electrons held in the core, so their moment and levels are left out. Its PAW file is pslibrary's, regenerated with an added f projector that was set by agreement with VASP.", "The gap in r²SCAN is usually too narrow, but the 4f levels that are left out, above all Pr's and Tb's, can really lie inside a wide gap, and make the real one narrower still."], "values": {"formation_energy_with_its_atom_put_in_its_element_eV": 3.23, "the_same_with_no_atom_moved_eV": 3.5, "element_as": "O₂ molecules", "change_of_net_moment_without_4f_moments_muB": 0.0}, "structure": {"cell": {"a": 7.286, "b": 6.938, "c": 8.79}, "sites": [["Dy", "4c", 0.1035, 0.25, 0.0385], ["Se", "4c", 0.2113, 0.25, 0.6323], ["Cl", "4c", 0.436, 0.25, 0.1846], ["O", "4c", 0.2504, 0.25, 0.8198], ["O", "8d", 0.1407, 0.573, 0.0691]], "relaxed_in": "r²SCAN", "starting_structure": "a calculated one from the Materials Project"}, "ground_state": {"method": "r²SCAN", "program": "our DFT code", "energy_above_hull_meV_per_atom": 0, "magnetic_order_without_4f_moments": "none"}, "notes_on_the_results": {"notes": ["Of the sites that DFT relaxed, the cheapest is O1.", "Relaxing moves the nearest atom, Se, by 0.22 Å inwards.", "The crystal's gap in r²SCAN is 5.00 eV, and the vacancy leaves 2.0 electrons in it, about 2.0 eV above the valence band. Its empty levels lie down to about 0.3 eV under the conduction band.", "A learned potential (PET-OMat) gave DFT its first guesses. It also pushed the atoms around this vacancy to look for other minima, and the lowest that it reached in that way led DFT to the same energy as another starting structure. Also relaxed: O2, 0.13 eV higher (its largest move is Se's 0.28 Å and its highest filled level lies about 1.9 eV above the valence band)."]}, "run_times": {"this_property": ["The learned potential PET-OMat, relaxations of a supercell with a vacancy (71 atoms, 2 defect positions): 94 s on 16 vCPUs (Intel Xeon).", "Our DFT code, r²SCAN relaxation in a fixed cell, 4 runs (6 k-points): from 31 s (72 atoms, 6 steps) to 52 s (71 atoms, 8 steps) on 16 vCPUs (AMD EPYC), summing to 3.0 min.", "Our DFT code, r²SCAN single point, 10 runs (71 atoms): from 20 s (6 k-points) to 60 s (18 k-points) on 16 vCPUs (AMD EPYC), summing to 6.3 min.", "Our DFT code, r²SCAN single point, 2 runs (24 atoms): 16 s (18 k-points) and 34 s (54 k-points) on 4 vCPUs (AMD EPYC).", "Together these used 3.0 vCPU-hours.", "Its runs, timed or not, include those on the perfect crystal, but not any shared ones behind its element's energy."]}}